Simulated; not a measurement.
{"formula": "ZnMnBr4", "space_group": "R-3m", "property": "band gap", "method": {"name": "HSE06, without phonons or spin–orbit coupling", "program": "dft"}, "notes": ["Whether the gap is direct is judged in the zone of the magnetic cell, which is 4 times as large as the crystal's primitive cell and folds its bands.", "Excitations within a partly filled d shell can absorb light far below this gap.", "The remaining notes are on the crystal's structure and ground state.", "r²SCAN+U+rVV10 can choose the wrong magnetic order, or give one to a crystal that really has none."], "caution": "The crystal's structure or ground state is in some doubt; see the notes after the results.", "structure": {"cell": {"a": 3.787, "c": 37.467}, "sites": [["Zn", "3a", 0, 0, 0], ["Mn", "3b", 0, 0, 0.5], ["Br", "6c", 0, 0, 0.208], ["Br", "6c", 0, 0, 0.3721]], "relaxed_in": "r²SCAN+U+rVV10 (U = 1.7 eV on Mn)", "starting_structure": "a calculated one, made by putting other elements into a structure from the Materials Project or the Crystallography Open Database and relaxing it with the learned potential PET-OMat"}, "values": {"band_gap_eV": 4.25, "gap_type": "direct", "least_direct_gap_eV": 4.25, "sizes_of_the_largest_moments_within_atomic_spheres_μB": {"Mn": 4.54}}, "ground_state": {"method": "r²SCAN+U+rVV10", "program": "dft", "energy_above_hull_meV_per_atom": 25, "band_gap_eV": 3.51, "magnetic_order": "antiferromagnetic"}, "notes_on_the_results": {"notes": ["The remaining notes are on the crystal's structure and ground state.", "In its magnetic order, a distortion shifts atoms by up to 0.01 Å, which is averaged out in the structure that is given."], "on_the_method": {"known_error": "We have no test on such salts of divalent manganese, and in our tests on ten ionic halides without moments, to which it gave 4 to 6 eV, HSE06 was 1.1 to 2.6 eV narrower than the measured band gap."}}, "run_times": {"this_property": ["HSE06 single point with band energies (24 atoms, 9 k-points, bands at 6 k-points, spin-polarised): 79 s on 16 vCPUs (Intel Xeon)."]}}